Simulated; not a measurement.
{"formula": "PdPtZn2", "space_group": "P4/mmm", "property": "optical response and colour of a metal", "method": {"name": "r²SCAN", "program": "dft", "known_error": "In our tests on 21 metals, its reflectance near 633 nm missed the measured one by 4 percentage points in the median, but by 19 to 28 in copper, TiN and AuAl₂, and in an earlier test by 38 in VN."}, "notes": ["The spectrum is that of independent particles, without local fields or spin–orbit coupling. The free electrons' damping isn't calculated, but taken as 0.1 eV. The transitions between bands are smeared by 0.1 eV, and their lifetimes, which would smooth peaks and dips, are left out.", "A reflectance is a flat surface's at normal incidence, and the colour is that of its mirror reflection in daylight. They and ε are means over polarisations. The film is free-standing and has that mean ε, and the sunlight is AM1.5G. The sphere is far smaller than the wavelength, and a value for a range is a mean over photon energy.", "The lowest plasmon is taken as the first energy at which ε₁ rises through zero with an ε₂ under 2, or under 5 if that zero is sharp."], "caution": "The crystal's structure or ground state is in some doubt; see the notes after the results.", "structure": {"cell": {"a": 2.875, "c": 6.785}, "sites": [["Pd", "1a", 0, 0, 0], ["Pt", "1b", 0, 0, 0.5], ["Zn", "2h", 0.5, 0.5, 0.2484]], "relaxed_in": "r²SCAN", "starting_structure": "a calculated one from the Alexandria database"}, "values": {"unscreened_plasma_energy_of_free_electrons_eV": 7.32, "least_unscreened_plasma_energy_over_polarisations_eV": 6.43, "polarisation_of_plasmon_and_onset": "along c", "lowest_plasmon_eV": null, "interband_onset_eV": null, "reflectance_percent": {"450 nm": 50, "550 nm": 57, "633 nm": 60, "650 nm": 61}, "permittivity_at_633_nm": {"ε1": -5.3, "ε2": 13}, "interband_ε2": {"0.5 eV": 22, "0.75 eV": 15, "1 eV": 12, "1.25 eV": 13, "1.5 eV": 12, "2 eV": 12, "3 eV": 9.2, "5 eV": 6.8}, "plasmonic_quality_−ε1/ε2_at_633_nm": 0.41, "colour_CIELAB": {"L*": 80, "a*": 0, "b*": 7, "C*": 7}, "sunlight_absorbed_by_an_opaque_piece_percent": 33, "daylight_through_a_10_nm_film_percent": 33, "width_of_hyperbolic_range_eV": 0.0, "absorption_of_a_small_sphere_in_water_um2_per_um3": {"400 to 700 nm": 23, "700 to 1350 nm": 5.5}, "mean_interband_ε2_from_800_to_2500_nm": 14}, "ground_state": {"method": "r²SCAN", "program": "dft", "energy_above_hull_meV_per_atom": 9, "magnetic_order": "none"}, "notes_on_the_results": {"notes": ["The free electrons' plasma energy is 7.32 eV (6.4 across c and 8.8 along c). The plasmon is given for light polarised along c, where the crystal conducts best. That polarisation's ε₁ first rises through zero at 4.14 eV, but with an ε₂ of 6.2 that is too damped to count as a plasmon. That polarisation has no plasmon up to 24 eV.", "For light polarised along c, the ε₂ of the transitions between bands is already over 1 at 0.3 eV, the lowest energy that is looked at, so no onset is given.", "At 633 nm, by axis, ε is −1.5 + 15i across c and −13 + 8.0i along c. Depending on the polarisation, it reflects 51% across c and 77% along c, a contrast of 25 points by the unrounded values.", "The absorption of a small sphere of it in water has no strong, clear peak between 0.5 and 5 eV, but rises to 58 μm² per μm³ by 5 eV. The sphere's plasmon needs ε₁ near −3.5 and a small ε₂.", "From 4.86 eV to 5.93 eV, ε₁ is negative for one polarisation and positive for another, and that is the widest of several such stretches. But to count as hyperbolic it has to be larger in size than ε₂ in both, and no such range is 0.05 eV wide. Within that stretch it comes nearest at 5.12 eV, where ε is 1.0 + 6.6i across c and −0.49 + 6.2i along c.", "The remaining notes are on the crystal's structure and ground state.", "The crystal lies 9 meV per atom above another structure of this formula, one from our own calculations in space group I4/mmm."]}, "run_times": {"this_property": ["r²SCAN single point with independent-particle optics (4 atoms, 1,024 k-points, 60 bands, k·p interpolation between the k-points): 49 s on 4 vCPUs (AMD EPYC)."]}}